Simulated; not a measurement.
{"formula": "Ga3O3(PO4)", "space_group": "R3m", "property": "quasiparticle band gap", "method": {"name": "G₀W₀ from r²SCAN, without phonons or spin–orbit coupling, but for the values that name the coupling", "program": "dft", "known_error": "In our tests on 25 oxides such as SnO₂, CaO and LaAlO₃, G₀W₀ from r²SCAN missed 12 measured band gaps by 0.4 eV on average, either way, and lay 0.3 above 13 edges of absorption."}, "notes": ["For the gap with spin–orbit coupling, each band edge is moved as the coupling moves it in r²SCAN.", "Excitons absorb light below this gap: by some tens of meV in a covalent semiconductor, by up to several tenths of an eV in an oxide, and by 1 to 4 eV where molecular ions or separate groups, such as NO₂⁻ or VO₄³⁻, hold them.", "The DFT code gives the quasiparticle levels, and our own scripts extrapolate them in plane waves and k-points and interpolate them onto a denser mesh of k-points.", "Coordinates of k are in the reciprocal axes of the conventional cell."], "values": {"band_gap_eV": 6.51, "gap_type": "indirect", "valence_top_at": "zone-boundary point k = (0.5, 0, 0.5)", "conduction_bottom_at": "Γ", "least_direct_gap_eV": 6.61, "least_direct_gap_at": "Γ", "numerical_error_eV": 0.07, "quasiparticle_weight_at_valence_top": 0.8, "quasiparticle_weight_at_conduction_bottom": 0.85, "gap_between_the_same_states_in_r²SCAN_eV": 4.21, "gap_between_the_same_states_with_bare_exchange_eV": 14.3, "band_gap_with_spin_orbit_eV": 6.51, "least_direct_gap_with_spin_orbit_eV": 6.61}, "structure": {"cell": {"a": 7.904, "c": 6.739}, "sites": [["Ga", "9b", 0.1299, 0.8701, 0], ["P", "3a", 0, 0, 0.5894], ["O", "3a", 0, 0, 0.8238], ["O", "9b", 0.207, 0.793, 0.772], ["O", "9b", 0.2265, 0.7735, 0.1965]], "relaxed_in": "r²SCAN", "starting_structure": "a measured one from the Crystallography Open Database"}, "ground_state": {"method": "r²SCAN", "program": "dft", "energy_above_hull_meV_per_atom": 0, "band_gap_eV": 4.21, "magnetic_order": "none"}, "notes_on_the_results": {"notes": ["On 64 k-points, with the screening and the empty bands cut off at 100 eV, G₀W₀'s gap is an unconverged 6.11 eV. Extrapolating the mesh, from 32 and 64 points, changes that by −0.01 eV. Extrapolating the basis, by runs with harder PAW files and cutoffs of up to 260 eV on a coarser mesh, and by a remainder that is fitted to higher cutoffs in small cells, changes it by +0.41 eV. The numerical error is about ±0.07 eV, mostly from the basis.", "Spin–orbit coupling changes r²SCAN's gap by under 0.02 eV."]}, "run_times": {"this_property": ["G₀W₀@r²SCAN quasiparticle energies with their ground state, 6 runs (11 atoms): from 10 s (4 k-points, 319 bands, 100 eV screening cutoff) to 63 s (4 k-points, 1,212 bands, 260 eV screening cutoff) on 4 vCPUs (AMD EPYC), summing to 3.2 min.", "r²SCAN+SOC single point with band energies (11 atoms, 100 k-points, with a search for the band edges over many further k-points): 19 s on 16 vCPUs (AMD EPYC).", "Together these used 18 vCPU-minutes."]}}